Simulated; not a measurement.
{"formula": "Sc2SbS", "space_group": "R-3m", "property": "orbital make-up of the electronic states", "method": {"name": "r²SCAN, with Löwdin's projections of the states", "program": "our DFT code", "known_error": "In our tests on 61 crystals, our DFT code and VASP agreed within 0.05 eV on a centre and 1 point on a share nine times in ten, but another choice of orbitals often changes a share by 10 to 60% of itself, and typically moves a centre by 0.1 eV, or by 0.3 for an early metal's d and 0.7 for a metal's p."}, "notes": ["Our DFT code projects the states on free atoms' orbitals, made orthogonal by Löwdin's method, and our own script averages over energy, so counts and shares are approximate.", "A shell's centre is the mean energy of the middle 80% of its filled states, over all its element's atoms, and its marks are the means around their 10% and 90% points. Its count includes its share of the bonds, so a formally empty shell has one too.", "Energies are from the Fermi level, and states are counted down to −17 eV. A shell may have gaps between its marks, so its centre is a mean and needn't be a level. Weight in a distant band can pull a mark far out, and the centre too.", "Densities of states are of both spins, and are converged to about 5%, except beside narrow peaks and in dips. Those at the Fermi level are averaged over about 0.1 eV, so beside a steep edge they take in its tail.", "The rest of the states lies in shells that aren't named, such as most elements' outer s, or in no orbital, as between the atoms. Most metals' empty p shells aren't projected on, so their neighbours' counts and shares take in part of that weight.", "The d shell of Sc is wide enough to take in part of the neighbours' states, so its weight in the filled states and at the Fermi level can be too high.", "These states are calculated without spin–orbit coupling, which would split Sb 5p."], "caution": "The crystal's structure or ground state is in some doubt; see the notes after the results.", "values": {"filled_shells": {"Sc 3d": {"electrons_per_atom": 1.9, "centre_eV": -2.93, "lower_mark_eV": -7.9, "upper_mark_eV": -0.3}, "Sb 5s": {"electrons_per_atom": 1.6, "centre_eV": -9.82, "lower_mark_eV": -10.6, "upper_mark_eV": -8.3}, "Sb 5p": {"electrons_per_atom": 4.0, "centre_eV": -2.86, "lower_mark_eV": -4.9, "upper_mark_eV": -1.3}, "S 3p": {"electrons_per_atom": 4.8, "centre_eV": -5.44, "lower_mark_eV": -6.4, "upper_mark_eV": -4.1}}, "states_at_the_fermi_level_per_eV_per_atom": 0.47, "mean_states_per_eV_per_atom_in_ranges_from_the_fermi_level": {"−1.5 to 0 eV": 0.31, "−0.3 to 0 eV": 0.42, "0 to 0.3 eV": 0.49, "0 to 1.5 eV": 0.81}, "shares_at_the_fermi_level_percent": {"Sc 3d": 82, "Sb 5p": 7, "S 3p": 3, "the rest": 8}, "states_at_the_fermi_level_per_eV_per_atom_of_its_element": {"Sc 3d": 0.77, "Sb 5s": 0.006, "Sb 5p": 0.14, "S 3p": 0.051}}, "structure": {"cell": {"a": 3.886, "c": 19.546}, "sites": [["Sc", "6c", 0, 0, 0.2403], ["Sb", "3a", 0, 0, 0], ["S", "3b", 0, 0, 0.5]], "relaxed_in": "r²SCAN", "starting_structure": "a calculated one from the Alexandria database"}, "ground_state": {"method": "r²SCAN", "program": "our DFT code", "energy_above_hull_meV_per_atom": 75, "magnetic_order": "none"}, "notes_on_the_results": {"notes": ["Within 1.5 eV of the Fermi level the density of states, per eV and atom and averaged over about 0.1 eV, is highest (1.73) at the upper end of that range. Within 1.5 eV of the Fermi level it is lowest (0.22) at −0.70 eV.", "The remaining notes are on the crystal's structure and ground state.", "The crystal lies 75 meV per atom above another structure of this formula, one from OQMD in space group Pnma."]}, "run_times": {"this_property": ["Our DFT code, r²SCAN single point with density of states (4 atoms, 11×11×11 k-mesh, 20×20×20 k-mesh for the density of states): 13 s on 16 vCPUs (AMD EPYC)."]}}